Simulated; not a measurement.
{"fragment": "CH3CHI", "formula": "C2H4I", "face": "Ni(111)", "about": "Part of a network of reactions for the thermal atomic layer deposition of Ni on itself. The slab was cut from the crystal at rev-vdW-DF2's lattice (a = 3.497 Å), and is 6.1 Å thick, with its lowest 50% of atoms held. It's a magnet in rev-vdW-DF2, with up to 0.7 μB on an atom, and the learned potentials that proposed its structures take no spin. In rev-vdW-DF2's tests of this slab with Cl, CO and an adatom, a finer k-mesh than the energies' moved an energy of adsorption by up to 0.01 eV (0.8%), a wider cell (where the site was the same) by 0.007 eV (0.4%), and more held layers by 0.01 eV (0.6%), where the percentages are of those energies' mean size. r²SCAN+rVV10 makes the clean slab a stronger magnet than rev-vdW-DF2 does (0.81 μB an atom against 0.65), and can stand apart on it: counted from CH₄ and H₂, it puts a C atom 0.48 eV higher, against at most 0.13 on the pure metals without spin.", "method": "Plane-wave PAW DFT. rev-vdW-DF2 made the structures and vibrations, from starts that learned potentials proposed, and r²SCAN+rVV10, optB88-vdW and RPBE are single points on those structures. optB88-vdW is close kin to rev-vdW-DF2, so their agreement shows little, and RPBE has no dispersion, so it binds large fragments too weakly. A star marks what is adsorbed. Each fragment is alone in its cell on a clean face, where a film that grows is crowded and rough. Energies are electronic, with no zero-point energy unless they say so. The slab is Ni64, with its lowest 32 atoms held, in a cell of 0.85 nm² by 22.5 Å, with a dipole correction. Its k-mesh is 2×2 shifted for structures and 3×3 shifted for energies, which are extrapolated from a Gaussian smearing of 0.2 eV. Each energy had a search for lower electronic states. rev-vdW-DF2's also tested for a magnet, and the other methods have spin only where it found one. Free molecules and solids were relaxed in rev-vdW-DF2 too, in cells and meshes of their own, and each method has one cutoff for them and the slab. Atoms count as bonded within 1.22 times the sum of their covalent radii plus 0.1 Å, and hollows of different stacking aren't told apart. Wavenumbers are with the slab held still, so by the reduced mass the stretch of a bond to one of its atoms is too low, by up to about half where that atom is much the lighter.", "search": "The learned potential PET-MAD relaxed 112 starts, which were made by docking it at random sites. Another learned potential relaxed 144 more starts. DFT relaxed 4 of the proposed structures.", "known_errors": ["Against 9 binding energies of H, O and small molecules on Ru, Rh and Ir, derived from measurements, the mean absolute error was 0.33 eV (29% of the mean size) in rev-vdW-DF2, 0.49 (43%) in r²SCAN+rVV10, 0.33 (29%) in optB88-vdW and 0.29 (25%) in RPBE. In rev-vdW-DF2, all of them were too strong. RPBE's error is mostly that of NH₃ and two alkanes, which it binds too weakly or not at all. In rev-vdW-DF2, 7 differences between them of over 0.2 eV (0.61 on average) were 25% off, and 100% had the right sign. So rev-vdW-DF2 missed our pass mark (0.2 eV and 25%, with differences under 50% off and 85% right in sign). Trends between faces are barely tested. No measured case had a halogen, a precursor or a large ligand, or was on Mo or a compound.", "A random 75 early fragments were searched again, about three times as hard and from another seed. In rev-vdW-DF2 that found a state over 0.1 eV lower (3% of a mean formation energy) in 6 of them, by at most 0.8 eV. The larger ones among them had had about 50 to 65 starts on PET-MAD, where later ones have 112."], "first_starts_that_became_something_else_on_PET-MAD": {"CH3CH* + I*": 106, "CH3C* + H* + I*": 3, "CH2CH* + H* + I*": 3}, "outcome": "No minimum was found in which it stays whole. In rev-vdW-DF2 the lowest of its starts relaxed to CH3CH* + I*.", "run_times": ["a search for a fragment's poses with the learned potential PET-MAD (71 atoms): 373 s on 16 vCPUs (AMD EPYC).", "relaxations with a learned potential, and not DFT (71 atoms): 17 s on one shared H100.", "rev-vdW-DF2 relaxation of a slab, 5 runs (64 to 71 atoms): 78 to 587 s each on 16 vCPUs (AMD EPYC, Intel Xeon).", "rev-vdW-DF2 single point on a slab, with a search for lower electronic states, 2 runs (64 atoms): 145 to 168 s each on 16 vCPUs (AMD EPYC, Intel Xeon).", "r²SCAN+rVV10 single point on a slab, with a search for lower electronic states (64 atoms): 550 s on 16 vCPUs (Intel Xeon).", "optB88-vdW single point on a slab, with a search for lower electronic states (64 atoms): 158 s on 16 vCPUs (AMD EPYC).", "RPBE single point on a slab, with a search for lower electronic states (64 atoms): 316 s on 16 vCPUs (Intel Xeon)."]}